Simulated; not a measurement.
{"formula": "NpPuI6", "space_group": "C2/c", "property": "magnetic ground state among collinear orders", "method": {"name": "r²SCAN+rVV10", "program": "dft", "known_error": "On compounds of Ce, Yb and the actinides in our tests, it told rightly whether a magnet has a net moment or is an antiferromagnet in 29 of 41, and gave moments to 30 of 43 that have no magnetic order."}, "notes": ["The moments are spins alone, and a site's is that within a sphere whose radius is about 0.4 of its atom's shortest bond.", "A label such as I1 counts that element's sites, in the structure's order.", "The values with spin–orbit coupling rest on a further run, with no atom moved and the spins started along c. All the others leave it out. A small change in an actinide's spin doesn't show that the coupling matters little.", "A partly filled 5f shell has several states in r²SCAN, and a calculation can end in one that is up to 0.1 eV per atom above the lowest, with another gap and another ranking of the magnetic orders.", "The moments on neptunium and plutonium are the spins alone, without the orbital moment, which opposes the spin and is usually as large or larger. The real moments on neptunium and plutonium, and their order, may be quite different, or they may vanish. With five 5f electrons plutonium's real moment is about 1 μB at most, and with six it is zero, so a larger spin here doesn't mean a larger real moment.", "r²SCAN puts the filled 5f levels of neptunium and plutonium too high and the empty ones too low, so the real gap may be much wider than r²SCAN's, as it was by 1.5 to 2 eV in our tests of three dioxides.", "With spin–orbit coupling a gap in r²SCAN+rVV10 is usually too narrow, so it needn't be nearer the real one than the gap without."], "caution": "Some of these results are doubtful; see the notes after them.", "structure": {"cell": {"a": 7.657, "b": 13.512, "c": 14.148, "beta": 100.02}, "sites": [["Np", "4e", 0, 0.0846, 0.25], ["Pu", "4e", 0, 0.4166, 0.25], ["I", "8f", 0.1124, 0.2508, 0.1207], ["I", "8f", 0.1261, 0.0813, 0.6249], ["I", "8f", 0.1238, 0.4188, 0.6243]], "relaxed_in": "r²SCAN+rVV10", "starting_structure": "a guess, made by putting other elements into another crystal's structure, and relaxing or resizing it with learned potentials"}, "values": {"magnetic_order": "ferromagnetic", "kind_of_order_is_decided_in_this_method": false, "net_moment_μB_per_formula_unit": 9.0, "magnetisation_T": 0.29, "site_moments_μB": {"Np": 3.83, "Pu": 4.94, "I1": -0.04, "I2": -0.04, "I3": -0.04}, "with_spin_orbit": {"sizes_of_spin_moments_μB": {"Np": 3.7, "Pu": 4.78}, "net_spin_moment_μB_per_formula_unit": 8.76}, "without_it_on_the_same_k_points": {"sizes_of_spin_moments_μB": {"Np": 3.83, "Pu": 4.94}, "net_spin_moment_μB_per_formula_unit": 9.0}, "list_of_orders": [{"order": "spins opposed in 1/3 of the Np–Pu pairs at 4.45 Å, half of the Pu–Pu pairs at 7.46 Å and all of the Np–Pu pairs at 7.46 Å", "energy_meV_per_magnetic_atom": -19.8}, {"order": "spins opposed in 1/3 of the Np–Pu pairs at 4.45 Å, all of the Pu–Pu pairs at 7.46 Å and half of the Np–Pu pairs at 7.46 Å", "energy_meV_per_magnetic_atom": -19.5}, {"order": "spins opposed in 1/3 of the Np–Pu pairs at 4.45 Å, half of the Pu–Pu pairs at 7.46 Å and none of the Np–Pu pairs at 7.46 Å", "energy_meV_per_magnetic_atom": -16.1}, {"order": "parallel spins", "energy_meV_per_magnetic_atom": 0}, {"order": "Np opposed to Pu (spins opposed in all of the Np–Pu pairs at 4.45 Å, none of the Pu–Pu pairs at 7.46 Å and all of the Np–Pu pairs at 7.46 Å)", "energy_meV_per_magnetic_atom": 10.2}]}, "ground_state": {"method": "r²SCAN+rVV10", "program": "dft", "energy_above_hull_meV_per_atom": 33}, "notes_on_the_results": {"notes": ["By their coarse meshes of k-points, the list's energies can be several meV off.", "The magnetic order is undecided, since the lowest states are too close to rank with confidence. One of them has opposed spins and no net moment, and the values are for another.", "This is the lowest state found from 28 collinear starts. The list's distances and energies, per Np or Pu atom, are from rougher runs with fewer k-points, on the structure to which parallel spins first relaxed. With the two compared states relaxed and with the full k-points, the best other state lies 0.1 meV per Np or Pu atom higher. The gap depends on the order: in r²SCAN+rVV10 and on the same k-points, another state, with opposed spins and no net moment, has a gap that is 0.11 eV wider. The list leaves out further states, from −15.3 up.", "The rougher runs and the final ones disagree by far more than their k-points explain, so they probably reached different fillings of the orbitals. So the differences from parallel spins in the list aren't couplings of the spins, and the order is in doubt.", "The ground state's band edges weren't searched for again with spin–orbit coupling, so its gap with that may be too wide."]}}